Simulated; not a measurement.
{"property": "core-level binding energies and their shifts (XPS)", "surface": "bare α-Al₂O₃(0001)", "species": "ZnEt2 (diethylzinc), adsorbed whole. Its Zn is bonded to 1 Al and 1 O of the surface; 2 of its C are each bonded to 1 Al of the surface.", "structure_from": "r²SCAN+rVV10 in our DFT code relaxed it, after a search with a learned potential. It's the lowest structure found in which the adsorbate stays whole, but the search also met a lower product of a reaction. In that functional it lies at -2.20 eV from the clean slab and the free adsorbate.", "series": ["Core levels after adsorption of ZnEt2 on bare oxides, changing the oxide", "Core levels after adsorption of ZnEt2 on bare Al₂O₃, changing its form and face", "Core levels after adsorption of ZnEt2 on α-Al₂O₃(0001), changing how the surface is ended"], "slab": "The slab was cut from the bulk crystal, with 4 Al–O₃–Al layers, of which the lowest is held. Its back is bare and relaxed. Here its cell has 56 Al, 84 O, Zn, 4 C and 10 H in all, on 1.37 nm², which makes 0.73 of the added species per nm².", "definition": "A binding energy is the energy that takes one electron out of that atom's core shell, with the other electrons relaxed and the nuclei held, as in the main line of an X-ray photoelectron spectrum (XPS). It counts from the clean face's vacuum level, with the substrate's own lines held where they are on the clean face, as spectra are aligned in practice. A measured spectrum counts from the sample's Fermi level, and so lies several eV lower, so it's the distances between the lines here, the substrate's included, that compare with one. A shift is this line less the other, so that a positive one is a higher binding energy. Its initial-state part is the change in the depth of the shell's Kohn–Sham level without a hole, and its final-state part is the rest, which is negative where the hole is better screened. Satellites, multiplets and vibrations are left out.", "method": "Plane-wave PAW DFT in VASP 6.6.1, in r²SCAN, HSE06 and PBEsol, all on that one structure, with a cutoff of 450 eV, real-space projectors, Gaussian smearing of 0.05 eV, the Γ point, and the Coulomb kernel cut off across the vacuum. The PAW files are Al_GW, O, Zn, C and H. Each energy is the difference of two self-consistent total energies, with and without the hole (ΔSCF). The hole is spherical and has no spin, and the rest of the core is frozen. The runs have no spin. The electron leaves the slab. Our own classical correction turns the thin slab, with a hole in every cell, into a thick solid with one hole. It treats the hole as a charge in a layered dielectric (after Komsa and Pasquarello, Phys. Rev. Lett. 110, 095505, 2013), whose permittivity is the slab's own answer to a field in r²SCAN. With a hole the bands' fillings are held, with few or no empty bands, so VASP's warnings of too few bands and of their order are expected. The energy is minimised until a step gains under 3 meV, or for at most 16 steps (twice, if those still gain over 30), in PBEsol from the ground state's orbitals, and then in each other functional from the last one's. That aims at the state which grows out of the ground state, though where the hole pulls an empty level down, electrons can drift into it. Charges are Bader's, from critic2, and count the hole's own. They're only a rough guide to a shift, since a hole makes its atom's basin swell, and the border between two atoms of one element moves easily. So a species' gain of Bader electrons overstates what the hole draws from the slab, most of all where its atom is bonded to the surface. A bond here is a distance within about 0.4 Å of the sum of two covalent radii.", "scale": "The calculation gives only differences, so each functional is made to match one measured line of each element, which no shift depends on: Zn 2p3/2 at 1021.8 eV from the Fermi level in zinc (as given by the X-Ray Data Booklet), with HSE06 made to match r²SCAN on ZnMe2 gas instead; C 1s at 290.84 eV in CH4 gas (as given by Wang and Chong, 2025); Al 2p3/2 at 72.7 eV from the Fermi level in aluminium (as given by Preobrajenski et al., 2021), with HSE06 made to match r²SCAN on AlCl3 gas instead; O 1s at 539.9 eV in H2O gas (as given by Ozaki et al., 2016). ", "known_errors": "Our lab check was on OH, water and small molecules on oxides, half of them on TiO₂. r²SCAN missed 14 measured shifts between two lines of one element in one sample by 0.30 eV on average, or 11% of their mean size (HSE06 by 0.31 eV and PBEsol by 0.29 eV), and by 1.1 at most, and had the right sign in 14 of the 14 of 0.2 eV or more. It missed 4 distances between lines of unlike elements by 0.34 eV on average, or 0.16% (HSE06 by 0.26 eV and PBEsol by 0.53 eV), and by 0.5 at most. That met our own marks. It had no case like this one, with such a species on this sort of substrate, so these values' errors may be larger. The scale of Zn and Al is set in a metallic crystal, and carries over to other materials less well. On such scales r²SCAN's binding energies of gases were off from measurements by -0.1 to +0.1 eV for Sn, -1.2 to -0.3 eV for Ti, -1.1 to -0.3 eV for Cr, +0.3 to +0.4 eV for Fe and +0.2 to +0.9 eV for Co (at most 0.3%), and no other element was tested. A distance between such a line and another element's has that error too, and shifts between like compounds should be surer. On the molecules by which we chose the PAW files, r²SCAN's shifts differed on average from those of all-electron PySCF, whose whole core relaxes, by 0.14 eV for Zn (6%; 3 molecules; 0.29 eV in the final-state part alone), 0.05 eV for C (1%; 10 molecules; 0.03 eV in the final-state part alone), 0.15 eV for Al (6%; 6 molecules; 0.09 eV in the final-state part alone) and 0.03 eV for O (2%; 8 molecules; 0.05 eV in the final-state part alone). In tests on a few insulators and semiconductors, a line moved by 0.03 eV on average and 0.16 at most with the holes twice as far apart, at the same coverage (21 holes, in PBEsol); by 0.03 eV on average and 0.10 at most with a thicker slab (9 holes, in PBEsol); by 0.01 eV on average and 0.08 at most with a finer k-mesh (15 holes, in PBEsol); by 0.03 eV on average and 0.13 at most with a cutoff of 600 eV and exact projectors (9 holes, in r²SCAN). Between our thin slabs of one compound, the distance of the substrate's own lines from each other varies by up to about 0.4 eV (0.7 in SrTiO₃). No shift of a surface species from a free molecule was checked against measurements, and such a one also has the error of the face's vacuum level. The lines are for this coverage, and include the field of the species in the other cells. In three PBEsol tests outside metals, a quarter of the coverage moved a line by 0.14 to 0.37 eV, or 14 to 27% of the species' change to the vacuum level. A line also depends on its structure: bonds 0.02 Å shorter moved one molecule's Hf 4f by 0.22 eV.", "substrate": {"about": "Its own lines are of a hole on one atom near the clean slab's middle, which is only 3 Å under its outermost atoms, moved by their initial-state shifts to the mean of that element's atoms there.", "binding_energy_eV": {"Al 2p3/2": {"r²SCAN": 78.69, "HSE06": 78.57, "PBEsol": 78.47}, "O 1s": {"r²SCAN": 535.34, "HSE06": 535.24, "PBEsol": 535.46}}, "electronic_permittivity_in_the_slab's_middle_in_r²SCAN": 3.2, "change_of_the_vacuum_level_from_the_clean_face's_in_r²SCAN_eV": -0.48}, "lines": [{"line": "Zn 2p3/2", "atom": "Zn1", "which_is": "Zn in ZnEt2, bonded to 2 C, and to O and Al of the surface", "atoms_like_it_with_itself": 1, "bond_lengths_ang": {"C": [2.02, 2.18], "surface O": [1.95], "surface Al": [2.71]}, "height_over_the_clean_face's_outermost_heavy_atom_ang": 1.6, "binding_energy_eV": {"r²SCAN": 1027.72, "HSE06": 1027.79, "PBEsol": 1027.6}, "shifts": [{"from": "free ZnEt2's Zn bonded to 2 C", "eV": {"r²SCAN": -0.69, "HSE06": -0.62, "PBEsol": -0.77}, "initial-state_part_in_r²SCAN_eV": 0.12, "final-state_part_in_r²SCAN_eV": -0.81}], "in_r²SCAN": {"bader_charge_without_and_with_the_hole_e": [1.07, 1.59], "species'_gain_of_bader_electrons_with_the_hole": 0.2, "correction_for_the_hole's_images_already_included_eV": 2.42}}, {"line": "C 1s", "atom": "C2", "which_is": "C in ZnEt2, bonded to 2 H, C and Zn, and to Al of the surface", "atoms_like_it_with_itself": 1, "bond_lengths_ang": {"H": [1.1, 1.11], "C": [1.54], "Zn": [2.18], "surface Al": [2.13]}, "height_over_the_clean_face's_outermost_heavy_atom_ang": 2.5, "binding_energy_eV": {"r²SCAN": 289.68, "HSE06": 289.73, "PBEsol": 289.8}, "shifts": [{"from": "free ZnEt2's C bonded to 2 H, C and Zn", "eV": {"r²SCAN": 0.22, "HSE06": 0.26, "PBEsol": 0.19}, "initial-state_part_in_r²SCAN_eV": 1.12, "final-state_part_in_r²SCAN_eV": -0.9}], "in_r²SCAN": {"bader_charge_without_and_with_the_hole_e": [-0.62, -1.3], "species'_gain_of_bader_electrons_with_the_hole": 0.17, "correction_for_the_hole's_images_already_included_eV": 2.52}}, {"line": "C 1s", "atom": "C3", "which_is": "C in ZnEt2, bonded to 2 H, C and Zn, and to Al of the surface", "atoms_like_it_with_itself": 1, "bond_lengths_ang": {"H": [1.1, 1.12], "C": [1.54], "Zn": [2.02], "surface Al": [2.31]}, "height_over_the_clean_face's_outermost_heavy_atom_ang": 2.5, "binding_energy_eV": {"r²SCAN": 290.05, "HSE06": 290.09, "PBEsol": 290.17}, "shifts": [{"from": "free ZnEt2's C bonded to 2 H, C and Zn", "eV": {"r²SCAN": 0.6, "HSE06": 0.63, "PBEsol": 0.56}, "initial-state_part_in_r²SCAN_eV": 1.58, "final-state_part_in_r²SCAN_eV": -0.98}], "in_r²SCAN": {"bader_charge_without_and_with_the_hole_e": [-0.46, -1.22], "species'_gain_of_bader_electrons_with_the_hole": 0.17, "correction_for_the_hole's_images_already_included_eV": 2.52}}, {"line": "C 1s", "atom": "C4", "which_is": "C in ZnEt2, bonded to 3 H and C", "atoms_like_it_with_itself": 2, "bond_lengths_ang": {"H": [1.09, 1.09, 1.09], "C": [1.54]}, "height_over_the_clean_face's_outermost_heavy_atom_ang": 3.0, "binding_energy_eV": {"r²SCAN": 290.17, "HSE06": 290.19, "PBEsol": 290.15}, "shifts": [{"from": "free ZnEt2's C bonded to 3 H and C", "eV": {"r²SCAN": -0.2, "HSE06": -0.18, "PBEsol": -0.25}, "initial-state_part_in_r²SCAN_eV": 0.71, "final-state_part_in_r²SCAN_eV": -0.91}], "in_r²SCAN": {"bader_charge_without_and_with_the_hole_e": [0.05, -1.09], "species'_gain_of_bader_electrons_with_the_hole": 0.12, "correction_for_the_hole's_images_already_included_eV": 2.6}}, {"line": "Al 2p3/2", "atom": "Al5", "which_is": "surface Al bonded to 3 O, and to C and Zn of the species", "atoms_like_it_with_itself": 1, "bond_lengths_ang": {"O": [1.71, 1.71, 1.72], "species C": [2.31], "species Zn": [2.71]}, "height_over_the_clean_face's_outermost_heavy_atom_ang": 0.3, "binding_energy_eV": {"r²SCAN": 78.82, "HSE06": 78.77, "PBEsol": 78.68}, "shifts": [{"from": "the substrate's own line", "eV": {"r²SCAN": 0.13, "HSE06": 0.2, "PBEsol": 0.21}, "initial-state_part_in_r²SCAN_eV": -0.11, "final-state_part_in_r²SCAN_eV": 0.24}], "in_r²SCAN": {"bader_charge_without_and_with_the_hole_e": [2.46, 2.85], "correction_for_the_hole's_images_already_included_eV": 2.27}}, {"line": "O 1s", "atom": "O6", "which_is": "surface O bonded to 3 Al, and to Zn of the species", "atoms_like_it_with_itself": 1, "bond_lengths_ang": {"Al": [1.77, 1.81, 1.92], "species Zn": [1.95]}, "height_over_the_clean_face's_outermost_heavy_atom_ang": -0.2, "binding_energy_eV": {"r²SCAN": 535.91, "HSE06": 535.84, "PBEsol": 536.04}, "shifts": [{"from": "the substrate's own line", "eV": {"r²SCAN": 0.57, "HSE06": 0.6, "PBEsol": 0.58}, "initial-state_part_in_r²SCAN_eV": 0.44, "final-state_part_in_r²SCAN_eV": 0.13}], "in_r²SCAN": {"bader_charge_without_and_with_the_hole_e": [-1.59, -0.94], "correction_for_the_hole's_images_already_included_eV": 2.25}}, {"line": "Al 2p3/2", "atom": "Al7", "which_is": "surface Al bonded to 3 O, and to C of the species", "atoms_like_it_with_itself": 1, "bond_lengths_ang": {"O": [1.72, 1.72, 1.77], "species C": [2.13]}, "height_over_the_clean_face's_outermost_heavy_atom_ang": 0.4, "binding_energy_eV": {"r²SCAN": 78.59, "HSE06": 78.52, "PBEsol": 78.47}, "shifts": [{"from": "the substrate's own line", "eV": {"r²SCAN": -0.11, "HSE06": -0.05, "PBEsol": 0.0}, "initial-state_part_in_r²SCAN_eV": -0.29, "final-state_part_in_r²SCAN_eV": 0.18}], "in_r²SCAN": {"bader_charge_without_and_with_the_hole_e": [2.46, 2.83], "correction_for_the_hole's_images_already_included_eV": 2.29}}], "agreement_of_the_functionals": {"shifts_whose_sign_they_agree_on": 6, "shifts_whose_sign_they_disagree_on": 0, "other_shifts_within_0.1_eV_of_zero_in_one_or_more": 1, "their_mean_span": "0.08 eV, or 23% of the shifts' mean size"}, "clean_face's_top_atoms'_binding_energies_in_r²SCAN_eV": ["Al bonded to 3 O, 0.0 Å deep: 79.04", "O bonded to 3 Al, 0.1 Å deep: 535.48", "Al bonded to 6 O, 1.0 Å deep: 78.19", "Al bonded to 6 O, 1.3 Å deep: 78.65"], "structure": {"about": "In Å, with z along the outward normal. The atoms with lines are numbered, and the rest of the species and the slab's nearest atoms follow.", "cell_ang": [[12.576, 0.0, 0.0], [-6.288, 10.891, 0.0], [0.0, 0.0, 21.0]], "atoms": ["Zn1 0.00 0.00 0.00", "C2 -1.86 0.67 0.91", "C3 1.76 -0.20 0.96", "C4 -2.47 -0.64 1.44", "Al5 2.37 -0.42 -1.26", "O6 -0.56 0.55 -1.78", "Al7 -2.12 1.11 -1.15", "H -3.08 -0.48 2.34", "H -3.09 -1.12 0.68", "H -1.70 -1.36 1.72", "H -1.25 1.16 1.68", "H -2.68 1.42 0.85", "C 2.26 1.13 1.53", "H 1.45 1.68 2.02", "H 3.05 0.99 2.28", "H 2.66 1.77 0.74", "H 2.65 -0.81 0.66", "H 1.42 -0.87 1.77", "O 3.92 -1.01 -1.68", "O 2.09 1.20 -1.74", "O -2.37 2.73 -1.68", "O 1.08 -1.46 -1.74", "O -3.38 0.08 -1.71", "Al 0.60 1.65 -2.64", "Al -0.30 -0.94 -2.95", "O -1.46 -1.85 -1.67", "O 0.86 0.20 -3.90", "O -0.79 2.13 -3.87", "O 0.20 3.14 -1.69", "O -1.89 -0.51 -3.87", "O -4.11 -2.56 -1.69", "Al -2.99 -1.43 -2.55", "Al 1.49 -3.01 -2.57", "Al 5.06 0.08 -2.55", "Al -3.88 3.17 -2.54", "O 2.60 -2.06 -3.85", "O 3.70 0.57 -3.86", "O 3.06 3.63 -1.69", "O -5.02 2.09 -1.67", "O 3.00 -3.43 -1.68", "O 4.67 1.61 -1.68", "Al 3.28 2.14 -2.85"]}, "run_times": ["the ground state of a slab in VASP, in PBEsol and then r²SCAN and then HSE06, with its answer to a field (155 atoms): 1,891 s on 16 vCPUs (AMD EPYC).", "a core hole of a slab in VASP, in PBEsol and then r²SCAN and then HSE06, 7 runs (155 atoms): 637 to 1,366 s each on 16 vCPUs (AMD EPYC, Intel Xeon)."]}